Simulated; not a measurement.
{"formula": "AcRhSnO6", "space_group": "P-31c", "property": "relaxed structure and formation energy", "method": {"name": "r²SCAN", "program": "dft", "known_error": "On oxides and halides in our tests, it missed measured formation enthalpies by 0.07 eV per atom and volumes by 1% on average."}, "notes": ["A learned potential took the relaxation's first steps, and DFT finished it. No distortion of lower symmetry was looked for, except any that an order of spins or orbitals brings, so the crystal may be unstable against one.", "The values with spin–orbit coupling rest on a further run, with no atom moved and the spins started along c. All the others leave it out.", "The hull is built from a list of measured and predicted phases of these elements, in the same method. Most of those were relaxed by a learned potential and then loosely by DFT, which in a few left the potential's cell as it was.", "In our tests the cohesive energies of 22 transition metals missed by 0.4 eV per atom on average, and a compound carries its elements' errors in proportion.", "The formation energy is relative to fcc Rh, fcc Ac, grey Sn and O₂ molecules.", "Our list of phases has no other structure of this formula, so none was compared.", "Actinium has no stable isotope, so this crystal is radioactive.", "Without a U, r²SCAN can turn an insulating oxide or halide with moments into a metal.", "The magnetic orders were compared without spin–orbit coupling, which is strong on Rh, and can change which is lowest.", "r²SCAN can give a metal moments that are too large, or that the real one lacks, and can choose the wrong order."], "caution": "Some of these results are doubtful; see the notes after them.", "values": {"formation_energy_eV_per_atom": -1.938, "energy_above_hull_meV_per_atom": 81, "cohesive_energy_eV_per_atom": 5.19, "band_gap_eV": 0.0, "states_at_fermi_level_per_eV_per_atom": 0.19, "unenhanced_sommerfeld_coefficient_mJ_per_K2_per_mol_of_atoms": 0.44, "density_g_per_cm3": 6.91, "volume_Å3_per_atom": 14.55, "magnetic_order": "ferromagnetic", "kind_of_order_is_decided_in_this_method": false, "net_moment_μB_per_formula_unit": 2.0, "formation_energy_with_spin_orbit_eV_per_atom": -1.936, "band_gap_with_spin_orbit_eV": 0.0, "states_at_fermi_level_with_spin_orbit_per_eV_per_atom": 0.22, "dimensions_of_bonding": 3, "is_polar": false, "nearest_neighbours_Å": {"Rh–O": 1.96, "Sn–O": 2.06, "Ac–O": 2.54}, "neighbours": {"Rh": "6 O at 1.96 Å [RhO₆ octahedron, angles 83 to 97°]", "Ac": "6 O at 2.54 Å [AcO₆ octahedron, angles 86 to 94°]", "Sn": "6 O at 2.06 Å [SnO₆ octahedron, angles 78 to 97°]", "O": "1 Rh at 1.96 Å, 1 Sn at 2.06 Å (Rh–O–Sn 100°) and 1 Ac at 2.54 Å"}, "shortest_distances_of_other_pairs_Å": {"Rh–Sn": 3.07}, "lowest_mixture_of_other_formulas": [{"formula": "Ac4Rh6O19", "space_group": "I23", "share_of_atoms": 0.537, "formation_energy_eV_per_atom": -1.937, "structure_is_from": "Alexandria"}, {"formula": "SnO2", "space_group": "P4_2/mnm", "share_of_atoms": 0.222, "formation_energy_eV_per_atom": -1.869, "structure_is_from": "the Materials Project"}, {"formula": "Ac2Sn2O7", "space_group": "Fd-3m", "share_of_atoms": 0.204, "formation_energy_eV_per_atom": -2.761, "structure_is_by_analogy": true}, {"formula": "O2", "space_group": "C2/m", "share_of_atoms": 0.037, "formation_energy_eV_per_atom": -0.028, "structure_is_from": "the Materials Project"}], "energy_above_that_mixture_meV_per_atom": 81}, "structure": {"cell": {"a": 5.316, "c": 10.703}, "sites": [["Rh", "2c", "1/3", "2/3", 0.25], ["Ac", "2b", 0, 0, 0], ["Sn", "2d", "2/3", "1/3", 0.25], ["O", "12i", 0.0147, 0.3834, 0.1456]], "relaxed_in": "r²SCAN", "before_relaxation": {"source": "a calculated one from the Alexandria database", "space_group": "P-31c", "cell": {"a": 5.391, "c": 10.742}, "sites": [["Rh", "2c", "1/3", "2/3", 0.25], ["Ac", "2b", 0, 0, 0], ["Sn", "2d", "2/3", "1/3", 0.25], ["O", "12i", 0.0146, 0.3776, 0.1454]]}}, "notes_on_the_results": {"notes": ["The states at the Fermi level are averaged over about 0.1 eV. Its bands overlap so little that this average may be what gives it most of them, so they and the Sommerfeld coefficient are only rough.", "Through its 6 O, Rh shares edges with 3 Sn, and corners with 6 Ac. Through its 6 O, Ac shares corners with 6 Rh and 6 Sn. Through its 6 O, Sn shares edges with 3 Rh, and corners with 6 Ac.", "The magnetic order is undecided, since the lowest states are too close to rank with confidence.", "The Rh ions lie on a symmetry axis and, by a rough count from the net moment, may have their d level partly filled, and no run started from a Jahn–Teller distortion that alternates from ion to ion. So r²SCAN could have missed a gap that needs such a distortion, or an order of the orbitals or charges.", "Any gap is under 0.05 eV, as the valence and conduction bands touch or nearly do.", "With spin–orbit coupling it has no gap, as the valence and conduction bands, of both spins together, overlap by at least 0.07 eV. Without it there is none, as they overlap by at least 0.02 eV. The two overlaps come from different k-points, so a change in them needn't all be the coupling's."]}, "run_times": {"relaxation_and_ground_state": ["The learned potential PET-MAD, first guess at the structure, which DFT may not use (18 atoms): 11 s on 4 vCPUs (AMD EPYC).", "r²SCAN single point, 6 runs (18 atoms): from 8 s (75 k-points, light settings) to 30 s (48 k-points, spin-polarised) on 4 vCPUs, summing to 2.1 min.", "r²SCAN single point, 7 runs (spin-polarised): from 19 s (36 atoms, 54 k-points, light settings) to 2.4 min (36 atoms, 300 k-points) on 16 vCPUs, summing to 6.8 min.", "r²SCAN relaxation (18 atoms, 196 k-points, spin-polarised, 6 steps): 1.9 min on 16 vCPUs (Intel Xeon).", "r²SCAN single point with band energies, 4 runs (18 atoms, 600 k-points, spin-polarised): from 64 s (bands at 15 k-points) to 85 s (bands at 126 k-points) on 16 vCPUs (Intel Xeon), summing to 5.1 min.", "r²SCAN single point with density of states (18 atoms, 75 k-points, 600-point k-mesh for the density of states, spin-polarised): 25 s on 16 vCPUs (Intel Xeon).", "r²SCAN+SOC single point with density of states (18 atoms, 75 k-points, 600-point k-mesh for the density of states): 12 min on 16 vCPUs (Intel Xeon).", "r²SCAN+SOC single point with band energies (18 atoms, 75 k-points, bands at 18 k-points): 3.2 min on 16 vCPUs (Intel Xeon).", "Together these used 8.0 vCPU-hours."]}}